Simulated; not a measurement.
{"formula": "NaTbO2", "space_group": "I4_1/amd", "property": "large polarons", "method": {"name": "r²SCAN, by Fröhlich's model and Feynman's solution of it, from the band masses, the Born charges and the vibrations at Γ", "program": "our DFT code", "known_error": "In our tests on six simple semiconductors and halides, the electrons' coupling lay within 20% of the value that follows from measurements in five (listed by Devreese, arXiv:cond-mat/0004497) and was half of it in CuCl (whose measured phonon we took from memory), and holes, edges of d or f bands and compounds of Pb, Bi or Po weren't tested; none of those tests used our PAW files with 4f in the core."}, "notes": ["With 4f held in the core, the band edges are those of the other electrons, and the real crystal may have a 4f level between them.", "Masses are in electron masses, at the polar phonons' energy from each band edge, and α is the Fröhlich coupling. The model leaves out short-range forces, which can trap a carrier whatever its α.", "Here k is in the reciprocal vectors of the cell that is given.", "The remaining notes are on the crystal's structure and ground state.", "Tb is calculated as trivalent, with its 4f electrons held in the core, so their moment and levels are left out. Its PAW file is pslibrary's, regenerated with an added f projector that was set by agreement with VASP.", "Tb's filled 4f level can really lie above the anions' bands, and narrow the gap greatly.", "The gap in r²SCAN is usually too narrow, unless a real 4f level lies inside it."], "caution": "The crystal's structure or ground state is in some doubt; see the notes after the results.", "structure": {"origin_choice": 2, "cell": {"a": 4.612, "c": 10.349}, "sites": [["Na", "4a", 0, 0.75, 0.125], ["Tb", "4b", 0, 0.25, 0.375], ["O", "8e", 0, 0.25, 0.1529]], "relaxed_in": "r²SCAN", "starting_structure": "a calculated one from the Materials Project"}, "values": {"electron_frohlich_coupling": 2.25, "electron_polaron_binding_meV": 139, "electron_polaron_mass_m_e": 0.64, "hole_frohlich_coupling": null, "hole_polaron_binding_meV": null, "hole_polaron_mass_m_e": null, "mean_longitudinal_polar_phonon_meV": 60}, "ground_state": {"method": "r²SCAN", "program": "our DFT code", "energy_above_hull_meV_per_atom": 0, "magnetic_order_without_4f_moments": "none"}, "notes_on_the_results": {"notes": ["ε∞ is 3.54 and ε₀ is 19.2, and 1/ε∞ − 1/ε₀, as a mean over directions, is 0.228. The longitudinal polar modes that screen most lie at about 69 meV.", "Electrons, at Γ: the conductivity mass is 0.41, and α uses ⟨√m⟩² = 0.41. Summed over the polar modes, α is 2.25, and with a mean phonon of 60 meV the length √(ħ/2mω) is 12.5 Å. The polaron is bound by 139 meV, and its mass is 0.64.", "Holes, at the zone-boundary point k = (0, 0, 1): their bands are flat in some direction, so they have no mass, and the model doesn't apply.", "The remaining notes are on the crystal's structure and ground state.", "Only estimates put some other structures of this formula higher, so one may still be lower. They rest on stored DFT results in VASP's r²SCAN, shifted by a fit to the scale of our DFT code's r²SCAN. Only the shift depends on structures that a learned potential relaxed."]}, "run_times": {"this_property": ["Our DFT code, r²SCAN DFPT Γ-point phonons, permittivity and Born charges with their ground state (8 atoms, 75 k-points, 144-point k-mesh for the field's response in a reduced basis, 672-point k-mesh for the sum of the electric susceptibility): 2.9 min on 4 vCPUs (AMD EPYC).", "Our DFT code, r²SCAN single point with band energies, 4 runs (8 atoms, 75 k-points): from 5 s (bands at 3 k-points) to 7 s (bands at 49 k-points) on 4 vCPUs (AMD EPYC), summing to 24 s.", "Together these used 13 vCPU-minutes."]}}